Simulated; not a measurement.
{"formula": "CrC6O6", "space_group": "Pnma", "property": "relaxed structure and ground state", "method": {"name": "vdW-DF-cx", "program": "VASP 6.6.1", "in_general": "The crystal is relaxed with density functional theory in VASP, a plane-wave PAW code, using vdW-DF-cx, a nonlocal van der Waals functional, with spin. DFT starts from a learned potential's guess (PET-MAD or PET-OMat) where that lies near the starting structure, and from the starting structure too where the guess goes far. A few collinear magnetic orders are tried wherever a moment survives, and the relaxation keeps the starting symmetry unless such an order lowers it. All this is at 0 K, for perfectly ordered crystals, without zero-point energy, spin–orbit coupling or a Hubbard U. VASP gives the energies, forces and stresses, and our own optimiser moves the atoms and the cell, with the stress corrected for the finite cutoff."}, "structure": {"cell": {"a": 11.838, "b": 11.122, "c": 6.339}, "sites": [["Cr", "4c", 0.1278, 0.25, 0.0629], ["C", "4c", 0.0409, 0.25, 0.8126], ["C", "4c", 0.2164, 0.25, 0.3104], ["C", "8d", 0.0328, 0.1304, 0.1786], ["C", "8d", 0.2211, 0.1288, 0.9467], ["O", "4c", 0.271, 0.25, 0.4615], ["O", "4c", 0.4888, 0.25, 0.8412], ["O", "8d", 0.026, 0.5578, 0.7516], ["O", "8d", 0.2229, 0.5541, 0.3758]], "relaxed_in": "vdW-DF-cx", "starting_structure": "a calculated one from the Materials Project", "before_relaxation": {"space_group": "Pnma", "cell": {"a": 11.506, "b": 10.864, "c": 6.204}, "sites": [["Cr", "4c", 0.1278, 0.25, 0.0609], ["C", "4c", 0.0393, 0.25, 0.804], ["C", "4c", 0.2177, 0.25, 0.3158], ["C", "8d", 0.0295, 0.1273, 0.1773], ["C", "8d", 0.224, 0.1256, 0.9426], ["O", "4c", 0.2726, 0.25, 0.4712], ["O", "4c", 0.4864, 0.25, 0.8535], ["O", "8d", 0.0311, 0.5528, 0.7538], ["O", "8d", 0.2192, 0.5491, 0.3697]]}}, "values": {"volume_Å3_per_atom": 16.05, "density_g_per_cm3": 1.75, "formation_energy_eV_per_atom": -0.769, "band_gap_eV": 3.67, "least_direct_gap_eV": 3.67, "magnetic_order": "none"}, "notes_on_the_results": {"notes": ["Relaxed CrC₆O₆: space group Pnma, 52 atoms in the primitive cell, 16.05 Å³ per atom, 1.75 g/cm³", "Neighbours: Cr has 6 C at 1.89 Å [CrC₆ octahedron]. C1, C2, C3 and C4 have 1 O at 1.15 to 1.16 Å and 1 Cr at 1.89 Å (O–C–Cr 179 to 180°). O1, O2, O3 and O4 have 1 C at 1.15 to 1.16 Å.", "The strongest bonds, judged by their lengths, form separate CrC₆O₆ groups, and the shortest contact between those is C–O at 3.29 Å.", "DFT ends in this structure both from the starting structure and from a learned potential's guess.", "Formation energy: −0.769 eV per atom, from antiferromagnetic bcc Cr (space group Im-3m), graphite (space group P6_3/mmc) and O₂ molecules.", "Magnetism: no moments survive from a start with parallel spins.", "Band gap (vdW-DF-cx): 3.67 eV, direct, at Γ."]}, "run_times": {"this_calculation": ["The learned potential PET-OMat, first guess at the structure, which DFT may not use (52 atoms): 15 s on 4 vCPUs (AMD EPYC).", "VASP, vdW-DF-cx single point, 2 runs (52 atoms, spin-polarised, light settings): 7.4 min (12 k-points) and 7.9 min (8 k-points) on 32 vCPUs (AMD EPYC).", "The learned potential PET-OMat, finite-difference Hessian to precondition DFT's relaxation, 3 runs (52 atoms): 18 to 19 s each on 4 vCPUs (AMD EPYC), summing to 55 s.", "VASP, vdW-DF-cx relaxation, 3 runs (52 atoms): from 12 min (24 k-points, 3 steps) to 28 min (8 k-points, 10 steps) on 32 vCPUs (AMD EPYC), summing to 56 min.", "VASP, vdW-DF-cx single point with band energies (52 atoms, 12 k-points, bands at 51 k-points): 21 min on 32 vCPUs (AMD EPYC).", "Together these used 49 vCPU-hours."]}}